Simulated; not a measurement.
{"formula": "Mg2V2O7", "space_group": "P-1", "property": "point defect", "of": {"defect": "interstitial H"}, "method": {"name": "DD-RSH-CAM supercell at one k-point, with the atoms relaxed from where r²SCAN left them after a search in PBEsol, and corrected for its size, with r²SCAN's changes of energy in a larger supercell of 176 atoms", "program": "VASP 6.6.1, with our DFT code for the band gap and the permittivities, and pydefect 0.10.1 for the correction", "known_error": "This sort of defect wasn't checked systematically, but donors' levels deeper than 0.1 eV were 0.4 eV from measured ones on average, and anion vacancies' 0.2 eV; those tests had no larger supercell and no relaxation in the hybrid."}, "notes": ["Charges from +1 to −1 were calculated, in a supercell of 88 atoms whose images lie 10.5 Å apart. There, at one mean-value k-point, away from Γ, VASP relaxed 36 defect structures with PBEsol, and then, with r²SCAN, the best at each charge that the defect held. A relaxation stops, often at its first step in the second functional, once it is predicted to gain under 4 meV more in the first or 8 meV in the second, and that gain is counted. One that runs out of steps may have up to 50 meV left. The size correction (after Kumagai and Oba) uses a static permittivity of 7.6 to 18.7 by axis.", "Each charge's spin was chosen at a k-point that splits degenerate levels, and in PBEsol unless another came close there, so a higher one may be the true one. Only its likeliest places were calculated, so a lower one may have been missed. Only the nearest neighbours are listed, so longer bonds may be left out.", "The remaining notes are on the crystal's structure and ground state.", "A real form can lie above another if it is made at high pressure or temperature. DFT can also misrank two forms, as r²SCAN puts rutile above anatase, and hcp Co above bcc.", "In our tests on thirteen oxides of pentavalent V, the gap in r²SCAN was from 13% narrower than the measured one to 30% wider, and more often wider."], "caution": "Some of these results are doubtful; see the notes after them.", "values": {"host_band_gap_eV": 6.54, "stable_charges": [1, 0, -1], "transition_levels": [{"charges": "+1/0", "above_valence_band_eV": 2.66, "below_conduction_band_eV": 3.88}, {"charges": "0/-1", "above_valence_band_eV": 3.33, "below_conduction_band_eV": 3.21}], "capture_of_a_carrier": {"charge_before": -1, "captures": "hole", "zero_phonon_line_eV": 3.33, "relaxation_energy_eV": 1.51, "mean_phonon_energy_meV": null, "huang_rhys_factor": null, "classical_barrier_to_nonradiative_capture_eV": null, "emission_peak_if_radiative_eV": 1.82, "emission_width_at_300_K_eV": 0.88}}, "structure": {"cell": {"a": 4.93, "b": 5.407, "c": 10.593, "alpha": 101.01, "beta": 102.38, "gamma": 98.56}, "sites": [["Mg", "2i", 0.012, 0.2896, 0.084], ["Mg", "2i", 0.0738, 0.2869, 0.5832], ["V", "2i", 0.3575, 0.2905, 0.8634], ["V", "2i", 0.4621, 0.1524, 0.3598], ["O", "2i", 0.1325, 0.4599, 0.7863], ["O", "2i", 0.1925, 0.0784, 0.933], ["O", "2i", 0.2095, 0.0543, 0.4379], ["O", "2i", 0.2642, 0.6147, 0.5402], ["O", "2i", 0.2929, 0.5813, 0.0449], ["O", "2i", 0.317, 0.2636, 0.2345], ["O", "2i", 0.3981, 0.1193, 0.7096]], "relaxed_in": "r²SCAN", "starting_structure": "a measured one from the Crystallography Open Database"}, "ground_state": {"method": "r²SCAN", "program": "our DFT code", "energy_above_hull_meV_per_atom": 9, "magnetic_order": "none"}, "notes_on_the_results": {"notes": ["VASP then relaxed the perfect cell and three of the defect's structures in DD-RSH-CAM, on the same lattice. The perfect cell's atoms moved by up to 0.20 Å, which gained 1.38 eV, and the defect's structures were given the same moves beforehand. The valence-band top is the perfect cell's highest level, moved by r²SCAN's step from its k-point to the true top. The gap of 6.54 eV is DD-RSH-CAM's by our DFT code on r²SCAN's structure, plus the 0.42 eV by which relaxing widened it at the cell's k-point. DD-RSH-CAM's share of exact exchange falls from 100% at short range to 27% at long range, which is the inverse of the crystal's electronic permittivity, and is half way between at 0.4 Å. Where a band edge is made of d levels whose shell isn't full, DD-RSH-CAM's gap can be far too wide: by 1 to 3 eV in the monoxides from MnO to NiO (Liu et al., 2020, J. Phys.: Condens. Matter 32, 015502). In our tests it is 0.7 eV too wide in TiO₂, whose shell is empty, and in LiCoO₂, whose cobalt has no moment, it is 6.5 eV where HSE06 gives 4.2.", "With r²SCAN, VASP also relaxed the states that are stable or nearly so in a larger supercell, of 176 atoms whose images lie 13.2 Å apart, and corrected them likewise. That changed their energies by 0.00 eV at +1, −0.01 eV at 0 and −0.04 eV at −1. DD-RSH-CAM wasn't run in that cell, and its energies at those charges are given the same changes.", "As the Fermi level rises through the gap, the defect's charge goes from +1 to 0, then −1. (+1/0) lies 2.66 eV above the valence-band top and 3.88 eV below the conduction-band bottom. (0/−1) lies 3.33 eV above the valence-band top and 3.21 eV below the conduction-band bottom.", "Counting from the valence-band top, the study from r²SCAN's energies, in HSE06's gap of 4.3 eV, has (+1/0) at 2.88 eV; (0/−1) at 3.61 eV. That puts (+1/0) 1.44 eV and (0/−1) 0.70 eV below HSE06's conduction-band bottom. Not all of that study's levels are settled.", "At a charge of +1, it has 1 O at 0.98 Å. At a charge of 0, with one unpaired electron and 94% of the atoms' spin on one V, it has 1 O at 0.97 Å. At a charge of −1, with two unpaired electrons and 93% of the atoms' spin on two V, it has 1 O at 0.97 Å.", "The defect's own relaxation in DD-RSH-CAM gained 0.07 eV at +1, 0.28 eV at 0 and 0.82 eV at −1.", "From H₂ gas at 1000 K and 1 bar, whatever else that would form, H⁺ costs −3.81 eV with the Fermi level at the valence-band top.", "At a charge of −1 the defect can capture a hole from the valence-band top, which frees 3.33 eV. The atoms then rearrange, by 6.1 amu^½ Å in mass-weighted distance, and give 1.51 eV to phonons, so the emission peaks at 1.82 eV. Of that relaxation, 0.32 eV is the correction for the cell's size, mostly for the ions' polarisation beyond it. The motion and its forces are only those within the cell. An atom moves by 1.5 Å or more, so that distance is too long if a like site lies nearer. By the forces that set off that motion, the phonons' mean energy is 87 meV, and so the Huang–Rhys factor is 17. That makes the band 0.85 eV wide at half its height in the cold, and 0.88 eV at 300 K. The two states' parabolas cross 0.55 eV up, which is the classical barrier to capture without light. Any error in DD-RSH-CAM's gap passes into these energies. One pair of parabolas doesn't describe so long a move, so the phonons' energy, the Huang–Rhys factor and the barrier can't be trusted. This hybrid's light wasn't checked against measurement.", "In the study in r²SCAN, the last electron at a charge of −1 is bound hardly more deeply, if at all, than one that traps itself in the perfect crystal, which gains 0.83 eV with its self-interaction avoided. So it may belong or pass to the host, and that charge may not be stable.", "The remaining notes are on the crystal's structure and ground state.", "The crystal lies 9 meV per atom above another structure of this formula, a measured one (COD 9009746) in space group P2_1/c."]}, "run_times": {"this_property": ["Our DFT code, r²SCAN DFPT permittivity and Born charges with their ground state (22 atoms, 40 k-points, further k-points of its own for the field's response): 9 s on 16 vCPUs (AMD EPYC).", "Our DFT code, RPA@r²SCAN dielectric matrix at one q-point with its ground state (22 atoms, 4 k-points, 1,107 empty bands, 150 eV screening cutoff): 42 s on 16 vCPUs (AMD EPYC).", "Our DFT code, DD-RSH-CAM single point (22 atoms, 24 k-points): 95 s on 16 vCPUs (AMD EPYC).", "Our DFT code, DD-RSH-CAM's screened stand-in single point with band energies (22 atoms, 24 k-points, bands at 5 k-points): 2.0 min on 16 vCPUs (AMD EPYC).", "Our DFT code, r²SCAN single point (22 atoms, 40 k-points): 23 s on 4 vCPUs (Intel Xeon).", "Our DFT code, HSE06 single point with band energies (22 atoms, 24 k-points, bands at 5 k-points): 97 s on 16 vCPUs (AMD EPYC).", "Our DFT code, r²SCAN single point with band energies (22 atoms, 84 k-points, bands at 4 k-points): 7 s on 16 vCPUs (AMD EPYC).", "Our DFT code, r²SCAN DFPT Γ-point phonons, permittivity and Born charges with their ground state (22 atoms, 40 k-points, further k-points of its own for the field's response): 5 s on one H100 GPU.", "pydefect, finite-size charge corrections, 42 runs: 2 to 4 s each on 4 vCPUs (AMD EPYC), summing to 1.7 min.", "Its runs, timed or not, include those on the perfect crystal, and the semilocal search for the defect's structures."]}}